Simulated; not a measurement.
{"formula": "Ni4RuGa5", "space_group": "P4/mmm", "property": "orbital make-up of the electronic states", "method": {"name": "r²SCAN, with Löwdin's projections of the states", "program": "our DFT code", "known_error": "In our tests on 61 crystals, our DFT code and VASP agreed within 0.05 eV on a centre and 1 point on a share nine times in ten, but another choice of orbitals often changes a share by 10 to 60% of itself, and typically moves a centre by 0.1 eV, or by 0.3 for an early metal's d and 0.7 for a metal's p."}, "notes": ["Our DFT code projects the states on free atoms' orbitals, made orthogonal by Löwdin's method, and our own script averages over energy, so counts and shares are approximate.", "A shell's centre is the mean energy of the middle 80% of its filled states, over all its element's atoms, and its marks are the means around their 10% and 90% points. Its count includes its share of the bonds, so a formally empty shell has one too.", "Energies are from the Fermi level, and states are counted down to −12 eV, or −17 for Ga 4s and Ga 4p. A shell may have gaps between its marks, so its centre is a mean and needn't be a level. Weight in a distant band can pull a mark far out, and the centre too.", "Densities of states are of both spins, and are converged to about 5%, except beside narrow peaks and in dips. Those at the Fermi level are averaged over about 0.1 eV, so beside a steep edge they take in its tail.", "The rest of the states lies in shells that aren't named, such as most elements' outer s, or in no orbital, as between the atoms. Most metals' empty p shells aren't projected on, so their neighbours' counts and shares take in part of that weight."], "structure": {"cell": {"a": 2.952, "c": 14.088}, "sites": [["Ni", "2g", 0, 0, 0.2057], ["Ni", "2g", 0, 0, 0.4006], ["Ru", "1a", 0, 0, 0], ["Ga", "1d", 0.5, 0.5, 0.5], ["Ga", "2h", 0.5, 0.5, 0.1049], ["Ga", "2h", 0.5, 0.5, 0.3035]], "relaxed_in": "r²SCAN", "starting_structure": "a calculated one from the Alexandria database"}, "values": {"filled_shells": {"Ni 3d": {"electrons_per_atom": 8.9, "centre_eV": -2.16, "lower_mark_eV": -3.8, "upper_mark_eV": -1.0}, "Ru 4d": {"electrons_per_atom": 7.5, "centre_eV": -2.37, "lower_mark_eV": -5.5, "upper_mark_eV": -0.6}, "Ga 4s": {"electrons_per_atom": 1.0, "centre_eV": -7.84, "lower_mark_eV": -10.8, "upper_mark_eV": -4.4}, "Ga 4p": {"electrons_per_atom": 2.3, "centre_eV": -4.68, "lower_mark_eV": -9.2, "upper_mark_eV": -1.4}}, "states_at_the_fermi_level_per_eV_per_atom": 0.44, "mean_states_per_eV_per_atom_in_ranges_from_the_fermi_level": {"−1.5 to 0 eV": 0.74, "−0.3 to 0 eV": 0.57, "0 to 0.3 eV": 0.35, "0 to 1.5 eV": 0.27}, "shares_at_the_fermi_level_percent": {"Ni 3d": 50, "Ga 4p": 23, "Ru 4d": 17, "Ga 4s": 4, "the rest": 6}, "states_at_the_fermi_level_per_eV_per_atom_of_its_element": {"Ni 3d": 0.55, "Ru 4d": 0.76, "Ga 4s": 0.033, "Ga 4p": 0.21}}, "ground_state": {"method": "r²SCAN", "program": "our DFT code", "energy_above_hull_meV_per_atom": 45, "magnetic_order": "none"}, "notes_on_the_results": {"notes": ["Within 1.5 eV of the Fermi level the density of states, per eV and atom and averaged over about 0.1 eV, is highest (1.86) at the lower end of that range. Within 1.5 eV of the Fermi level it is lowest (0.15) at +1.35 eV."]}, "run_times": {"this_property": ["Our DFT code, r²SCAN single point with density of states (10 atoms, 432 k-points, 2,420-point k-mesh for the density of states): 19 s on 16 vCPUs (AMD EPYC)."]}}